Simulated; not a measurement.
{"formula": "V7Fe6", "space_group": "R-3m", "property": "electric field gradients and quadrupole couplings", "method": {"name": "r²SCAN", "program": "dft", "known_error": "In our tests on 74 crystals, none a known magnet or with a U, 83 quadrupole couplings lay typically 10% from the measured ones, but small ones can be far off, and in four salts with nearly degenerate d orbitals Fe's Mössbauer splittings were mostly 1.6 to 3 times too large."}, "notes": ["The gradients are for atoms at rest. Vzz is the tensor's principal value of largest size. A coupling is the size of eQVzz/h, for the isotope's tabulated quadrupole moment Q (Stone, IAEA, INDC(NDS)-0833, 2021). A site's number counts its element's sites in the structure's order.", "The gradients are those of the magnetic state, whose order, uneven filling of the orbitals or slight distortion can give a site a gradient or an asymmetry that the structure's symmetry forbids. Where it makes a site's atoms differ, the largest is given. An NQR line leaves out the hyperfine field of that order, which would split it.", "The remaining notes are on the crystal's structure and ground state.", "r²SCAN puts the magnetic metals Cr, Fe and Co too low in energy beside many of their compounds, so one that has been made can seem unstable, most of all where that element is among its competing phases.", "r²SCAN can give a metal moments that are too large, or that the real one lacks, and can choose the wrong order."], "caution": "Some of these results are doubtful; see the notes after them.", "structure": {"cell": {"a": 4.685, "c": 25.287}, "sites": [["V", "3a", 0, 0, 0], ["V", "6c", 0, 0, 0.1665], ["V", "6c", 0, 0, 0.3508], ["V", "6c", 0, 0, 0.4547], ["Fe", "18h", 0.1637, 0.8363, 0.7443]], "relaxed_in": "r²SCAN", "starting_structure": "a guess, made by putting other elements into another crystal's structure, and relaxing or resizing it with learned potentials"}, "values": {"sites": {"V1": {"Vzz_1e21_V_per_m2": -3.09, "asymmetry": 0.0, "Vzz_axis": "along c", "isotope": "51V", "quadrupole_coupling_size_MHz": 3.89, "highest_NQR_line_MHz": 0.833}, "V2": {"Vzz_1e21_V_per_m2": -3.38, "asymmetry": 0.0, "Vzz_axis": "along c", "isotope": "51V", "quadrupole_coupling_size_MHz": 4.25, "highest_NQR_line_MHz": 0.91}, "V3": {"Vzz_1e21_V_per_m2": -0.45, "asymmetry": 0.0, "Vzz_axis": "along c (towards a neighbouring V)", "isotope": "51V", "quadrupole_coupling_size_MHz": 0.568, "highest_NQR_line_MHz": 0.122}, "V4": {"Vzz_1e21_V_per_m2": 1.46, "asymmetry": 0.0, "Vzz_axis": "along c (towards a neighbouring V)", "isotope": "51V", "quadrupole_coupling_size_MHz": 1.83, "highest_NQR_line_MHz": 0.393}, "Fe": {"Vzz_1e21_V_per_m2": -1.93, "asymmetry": 0.01}}}, "ground_state": {"method": "r²SCAN", "program": "dft", "energy_above_hull_meV_per_atom": 107, "magnetic_order": "ferrimagnetic", "kind_of_order_is_decided_in_this_method": false}, "notes_on_the_results": {"notes": ["By Löwdin's projections, V1's d orbitals hold 4.05 electrons, and dxy + dx²−y² − (dxz + dyz)/2 − dz² is −0.07, with z along the axis of Vzz; V2's d orbitals hold 3.93 electrons, and dxy + dx²−y² − (dxz + dyz)/2 − dz² is −0.03, with z along the axis of Vzz; V4's d orbitals hold 4.01 electrons, and dxy + dx²−y² − (dxz + dyz)/2 − dz² is −0.29, with z along the axis of Vzz. These counts move charge from anions to cations, so they compare only between sites with like neighbours, and to about 0.03 electron. A positive imbalance makes Vzz more positive, but uneven p orbitals, which aren't counted, often outweigh it.", "At Fe, a coarser mesh of k-points may change the gradient by up to a quarter, or by 0.04 × 10²¹ V/m² where it is small.", "The remaining notes are on the crystal's structure and ground state.", "The magnetic order is undecided, since the lowest states are too close to rank with confidence."]}, "run_times": {"this_property": ["r²SCAN single point with electric field gradients, 2 runs (13 atoms, spin-polarised): 39 s (578 k-points) and 53 s (1,323 k-points) on 16 vCPUs.", "r²SCAN single point (13 atoms, 578 k-points, spin-polarised): 56 s on 16 vCPUs (AMD EPYC).", "Together these used 39 vCPU-minutes."]}}